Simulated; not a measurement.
{"formula": "KNa7Pb2O7", "space_group": "P2_1/c", "property": "refractive index and optical absorption", "method": {"name": "r²SCAN by independent particles, moved to HSE06's gap, without excitons, local fields, phonons or spin–orbit coupling", "program": "dft", "known_error": "In our tests on 54 crystals with direct gaps over 1.2 eV, it missed the refractive index measured below the gap by 3% on average, while Abbe numbers were about a quarter too high, and absorption near the edge was often only half the measured."}, "notes": ["If p, d or f levels of Pb form a band edge, spin–orbit coupling mixes them, which can brighten a weak or forbidden transition, though not one that parity forbids, and can shrink the spread between polarisations.", "The onsets share the error of HSE06's gap. In our tests on 150 semiconductors to which it gave 1 to 4 eV, HSE06 missed the measured gap by 0.3 eV on average, and was up to about 1 eV too narrow in ionic ones.", "The remaining notes are on the crystal's structure and ground state.", "The gap in r²SCAN is typically 20 to 30% too narrow, by our tests."], "values": {"refractive_index_at_long_wavelengths": 1.89, "electronic_permittivity": 3.56, "refractive_index_at_589_nm": 1.99, "refractive_index_at_589_nm_by_polarisation": {"at 18° from a": 1.98, "along b": 1.99, "at 18° from c": 2.0}, "birefringence_at_long_wavelengths": 0.044, "birefringence_at_589_nm": 0.018, "abbe_number": null, "onset_of_direct_absorption_at_1_per_μm_eV": 1.88, "onset_above_band_gap_eV": 0.12, "onset_of_direct_absorption_at_10_per_μm_eV": 3.54, "direct_absorption_at_589_nm_per_μm": 1.6, "efficiency_of_an_ideal_solar_cell_0.5_μm_thick_by_direct_absorption_percent": 20.5}, "structure": {"cell": {"a": 17.522, "b": 5.929, "c": 10.601, "beta": 90.34}, "sites": [["K", "4e", 0.0362, 0.0178, 0.3605], ["Na", "4e", 0.0793, 0.0586, 0.0703], ["Na", "4e", 0.2059, 0.0978, 0.4092], ["Na", "4e", 0.2461, 0.6432, 0.542], ["Na", "4e", 0.3055, 0.1799, 0.6672], ["Na", "4e", 0.3218, 0.7148, 0.7944], ["Na", "4e", 0.3641, 0.1662, 0.9209], ["Na", "4e", 0.4711, 0.1696, 0.1865], ["Pb", "4e", 0.1425, 0.5664, 0.2492], ["Pb", "4e", 0.4225, 0.686, 0.0593], ["O", "4e", 0.0469, 0.516, 0.3611], ["O", "4e", 0.1182, 0.0654, 0.5717], ["O", "4e", 0.1665, 0.5916, 0.7215], ["O", "4e", 0.2401, 0.0449, 0.8452], ["O", "4e", 0.3191, 0.5287, 0.9852], ["O", "4e", 0.3613, 0.5117, 0.6191], ["O", "4e", 0.4165, 0.5123, 0.242]], "relaxed_in": "r²SCAN", "starting_structure": "a calculated one from the Materials Project"}, "ground_state": {"method": "r²SCAN", "program": "dft", "energy_above_hull_meV_per_atom": 2, "magnetic_order": "none"}, "notes_on_the_results": {"notes": ["Every transition is moved up by 0.65 eV, which makes the least direct gap 1.76 eV, as in HSE06. That is also its band gap.", "The transition across r²SCAN's least direct gap, at Γ, is forbidden or nearly so: its Kane energy 2|p|²/m is under 0.01 eV. The first transition at that point whose mean Kane energy is 1 eV or more lies 1.29 eV higher.", "Some polarisation reaches 1 per μm at 1.86 eV, and at 2.46 eV all of them do, a spread of 0.59 eV. The first polarisation lies at 10° from a and the last at 15° from c, 85° apart. In between, the strongest absorption falls back to 2.0 per μm, at 2.38 eV.", "Up to 9 eV, the mean ε₂, smoothed by 0.1 eV, has 5 peaks, of which the lowest in energy and the most prominent are 2.7 at 4.0 eV, 2.7 at 5.2 eV, 2.8 at 5.9 eV and 2.4 at 7.8 eV.", "Light of 589 nm lies above the direct gap, so the index there is the real part of a complex one, which we haven't tested and which can change fast with the wavelength. The mean index doesn't rise from 656 nm to 486, where it is 2.08 and 2.05, so it has no Abbe number.", "Sunlight (AM1.5G) offers 20.7 mA/cm² above the band gap of 1.76 eV, of which a film 500 nm thick on a mirror, with no reflection at its front, absorbs 15.3. With only the radiative loss of a perfect absorber with that gap, a film's efficiency would be 20.5%."]}, "run_times": {"this_property": ["HSE06 single point with band energies (68 atoms, 6 k-points, bands at 6 k-points): 55 s on 32 vCPUs (AMD EPYC).", "r²SCAN single point with independent-particle optics (68 atoms, 18 k-points, 507 bands, k·p interpolation between the k-points): 2.2 min on 16 vCPUs (Intel Xeon).", "r²SCAN single point with independent-particle optics (68 atoms, 18 k-points, 1 k-point for the optics, 89 empty bands): 53 s on 16 vCPUs (AMD EPYC).", "Together these used 79 vCPU-minutes."]}}